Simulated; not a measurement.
{"formula": "C18H18ClN3O4", "space_group": "P1", "property": "refractive index and optical absorption", "method": {"name": "r²SCAN+rVV10 by independent particles, moved to HSE06's gap, without excitons, local fields, phonons or spin–orbit coupling", "program": "dft", "known_error": "In our tests on three crystals of molecules or rare-gas atoms the refractive index was 6 to 9% too high, partly because their relaxed cells are denser than the measured ones."}, "notes": ["Local fields, which are strong in a molecule or a molecular ion, would lower the index most along its bonds, and can halve the birefringence, though they hardly changed a carbonate's.", "The onsets rest on HSE06's gap, which is too narrow in such crystals, and leave out excitons, which lower a real edge and so take back much of that error, or reverse it. In our two tests, that gap lay 0.3 and 0.4 eV above the measured edge of absorption.", "Coordinates of k are in the reciprocal axes of the conventional cell.", "The remaining notes are on the crystal's structure and ground state.", "In a crystal of molecules, the gap in r²SCAN+rVV10 was typically 35 to 45% narrower than by G₀W₀ in our tests."], "values": {"refractive_index_at_long_wavelengths": 1.76, "electronic_permittivity": 3.1, "refractive_index_at_589_nm": 1.81, "refractive_index_at_589_nm_by_polarisation": {"at 41° from a": 1.65, "at 51° from c": 1.79, "at 41° from c": 1.98}, "birefringence_at_long_wavelengths": 0.275, "birefringence_at_589_nm": 0.332, "abbe_number": 19, "onset_of_direct_absorption_at_1_per_μm_eV": 4.06, "onset_above_band_gap_eV": 0.04, "onset_of_direct_absorption_at_10_per_μm_eV": 4.07, "direct_absorption_at_589_nm_per_μm": 0, "efficiency_of_an_ideal_solar_cell_0.5_μm_thick_by_direct_absorption_percent": 0.0}, "structure": {"cell": {"a": 4.649, "b": 5.452, "c": 16.868, "alpha": 97.55, "beta": 96.84, "gamma": 94.16}, "sites": [["C", "1a", 0, 0, 0], ["C", "1a", -0.0222, 0.6436, 0.8008], ["C", "1a", 0.0056, 0.9517, 0.705], ["C", "1a", 0.0605, 0.7031, 0.4257], ["C", "1a", 0.1195, 0.344, 0.2967], ["C", "1a", 0.2461, 0.7533, 0.3701], ["C", "1a", 0.2772, 0.5749, 0.3051], ["C", "1a", 0.4797, 0.6447, 0.2475], ["C", "1a", 0.5267, 0.7057, 0.6052], ["C", "1a", 0.6295, 0.6159, 0.6753], ["C", "1a", 0.6626, 0.9213, 0.5854], ["C", "1a", 0.7126, 0.4667, 0.1417], ["C", "1a", 0.7546, 0.3676, 0.9598], ["C", "1a", 0.871, 0.7372, 0.7268], ["C", "1a", 0.9034, 0.4717, 0.4174], ["C", "1a", 0.9204, 0.2615, 0.0296], ["C", "1a", 0.9032, 0.0448, 0.6352], ["C", "1a", 0.9334, 0.2938, 0.3527], ["H", "1a", 0.0097, 0.214, 0.621], ["H", "1a", 0.0368, 0.8447, 0.4754], ["H", "1a", 0.1011, 0.0071, 0.9451], ["H", "1a", 0.1221, 0.3788, 0.0512], ["H", "1a", 0.0876, 0.8221, 0.0916], ["H", "1a", 0.144, 0.4423, 0.9166], ["H", "1a", 0.1381, 0.2045, 0.246], ["H", "1a", 0.2112, 0.6702, 0.8218], ["H", "1a", 0.3659, 0.9349, 0.3765], ["H", "1a", 0.4009, 0.7956, 0.2164], ["H", "1a", 0.3399, 0.6092, 0.566], ["H", "1a", 0.5264, 0.4488, 0.6917], ["H", "1a", 0.5815, 0.1161, 0.0889], ["H", "1a", 0.5817, 0.9933, 0.5308], ["H", "1a", 0.6956, 0.7085, 0.2798], ["H", "1a", 0.7547, 0.434, 0.4601], ["H", "1a", 0.7992, 0.8751, 0.9853], ["H", "1a", 0.8101, 0.1141, 0.3448], ["O", "1a", 0.1998, 0.911, 0.0569], ["O", "1a", 0.4908, 0.3787, 0.9547], ["O", "1a", 0.504, 0.4338, 0.1892], ["O", "1a", 0.8542, 0.6672, 0.1441], ["N", "1a", 0.7462, 0.2543, 0.0946], ["N", "1a", 0.7975, 0.5333, 0.8395], ["N", "1a", 0.9215, 0.4428, 0.9056], ["Cl", "1a", 0.2972, 0.1145, 0.7683]], "relaxed_in": "r²SCAN+rVV10", "starting_structure": "a measured one from the Crystallography Open Database"}, "ground_state": {"method": "r²SCAN+rVV10", "program": "dft", "energy_above_hull_meV_per_atom": 248, "magnetic_order": "none"}, "notes_on_the_results": {"notes": ["Every transition is moved up by 0.83 eV, which makes the least direct gap 4.06 eV, as in HSE06. The band gap in HSE06 is 4.02 eV, and without phonons nothing is absorbed between the two.", "The transition across r²SCAN+rVV10's least direct gap, at the zone-boundary point k = (0, 0.5, −0.5), is allowed: its Kane energy 2|p|²/m is 1.18 eV, as a mean over polarisations.", "Some polarisation reaches 1 per μm at 4.06 eV, and at 4.21 eV all of them do, a spread of 0.14 eV. The first polarisation lies at 24° from c and the last at 39° from b, 88° apart.", "Up to 11 eV, the mean ε₂, smoothed by 0.1 eV, has peaks of 4.9 at 4.2 eV, 3.1 at 5.9 eV and 1.3 at 8.7 eV."]}, "run_times": {"this_property": ["HSE06 single point with band energies (44 atoms, 12 k-points, bands at 7 k-points): 31 s on 16 vCPUs (AMD EPYC).", "r²SCAN+rVV10 single point with independent-particle optics (44 atoms, 50 k-points, 172 bands, k·p interpolation between the k-points): 50 s on 16 vCPUs (AMD EPYC).", "r²SCAN+rVV10 single point with independent-particle optics (44 atoms, 50 k-points, 1 k-point for the optics, 61 empty bands): 41 s on 16 vCPUs (AMD EPYC).", "Together these used 33 vCPU-minutes."]}}